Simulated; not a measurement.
{"formula": "Sr2OsN4", "space_group": "P2_1/m", "property": "refractive index and optical absorption", "method": {"name": "r²SCAN by independent particles, moved to HSE06's gap, without excitons, local fields, phonons or spin–orbit coupling", "program": "dft", "known_error": "In our tests on 54 crystals with direct gaps over 1.2 eV, it missed the refractive index measured below the gap by 3% on average, while Abbe numbers were about a quarter too high, and absorption near the edge was often only half the measured."}, "notes": ["If p, d or f levels of Os form a band edge, spin–orbit coupling mixes them, which can brighten a weak or forbidden transition, though not one that parity forbids, and can shrink the spread between polarisations.", "If this gap lies between the filled and the empty d levels of Os, excitations within that shell can absorb light far below it.", "The onsets share the error of HSE06's gap. In our tests on 13 compounds of Ru, Rh or Os without moments, to which it gave under 2.3 eV, HSE06's gap was always wider than the measured one, by 0.35 eV on average.", "The remaining notes are on the crystal's structure and ground state.", "The gap in r²SCAN is typically 20 to 30% too narrow, by our tests."], "values": {"refractive_index_at_long_wavelengths": 2.36, "electronic_permittivity": 5.57, "refractive_index_at_589_nm": 2.52, "refractive_index_at_589_nm_by_polarisation": {"along b": 2.46, "nearly perpendicular to the ab plane": 2.53, "at 9° from a": 2.57}, "birefringence_at_long_wavelengths": 0.081, "birefringence_at_589_nm": 0.103, "abbe_number": 9.9, "onset_of_direct_absorption_at_1_per_μm_eV": 3.11, "onset_above_band_gap_eV": 0.37, "onset_of_direct_absorption_at_10_per_μm_eV": 3.44, "direct_absorption_at_589_nm_per_μm": 0, "efficiency_of_an_ideal_solar_cell_0.5_μm_thick_by_direct_absorption_percent": 3.3}, "structure": {"cell": {"a": 5.971, "b": 5.899, "c": 7.244, "beta": 108.7}, "sites": [["Sr", "2e", 0.2013, 0.25, 0.0312], ["Sr", "2e", 0.2917, 0.25, 0.5673], ["Os", "2e", 0.7636, 0.25, 0.2058], ["N", "2e", 0.562, 0.25, 0.3423], ["N", "2e", 0.6033, 0.25, 0.9525], ["N", "4f", 0.0453, 0.51, 0.7367]], "relaxed_in": "r²SCAN", "starting_structure": "a calculated one from the Alexandria database"}, "ground_state": {"method": "r²SCAN", "program": "dft", "energy_above_hull_meV_per_atom": 0, "magnetic_order": "none"}, "notes_on_the_results": {"notes": ["Every transition is moved up by 0.66 eV, which makes the least direct gap 2.77 eV, as in HSE06. The band gap in HSE06 is 2.74 eV, and without phonons nothing is absorbed between the two.", "The transition across r²SCAN's least direct gap, at Γ, is forbidden or nearly so: its Kane energy 2|p|²/m is under 0.01 eV. The first transition at that point whose mean Kane energy is 1 eV or more lies 1.48 eV higher.", "Direct absorption that is under 1 per μm, but can still matter in a thick piece, begins at the least direct gap of 2.77 eV.", "Some polarisation reaches 1 per μm at 3.09 eV, and at 3.39 eV all of them do, a spread of 0.31 eV. The first polarisation lies at 19° from c and the last nearly perpendicular to the bc plane, 75° apart.", "Up to 10 eV, the mean ε₂, smoothed by 0.1 eV, has peaks of 7.4 at 4.2 eV, 5.7 at 5.4 eV and 7.7 at 8.1 eV.", "Sunlight (AM1.5G) offers 3.7 mA/cm² above the band gap of 2.74 eV, of which a film 500 nm thick on a mirror, with no reflection at its front, absorbs 1.5. With only the radiative loss of a perfect absorber with that gap, a film's efficiency would be 3.3%."]}, "run_times": {"this_property": ["HSE06 single point with band energies (14 atoms, 40 k-points, bands at 5 k-points): 16 s on 16 vCPUs (Intel Xeon).", "r²SCAN single point with independent-particle optics (14 atoms, 72 k-points, 36-point k-mesh for the optics, 135 bands, k·p interpolation between the k-points): 1.7 min on 4 vCPUs (Intel Xeon).", "r²SCAN single point with independent-particle optics (14 atoms, 72 k-points, 1 k-point for the optics, 52 empty bands): 40 s on 4 vCPUs (Intel Xeon).", "Together these used 14 vCPU-minutes."]}}